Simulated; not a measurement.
{"formula": "NiF2", "space_group": "P4_2/mnm", "property": "the elastic constants, and the bulk, shear and Young's moduli", "method": {"name": "small strains, starting from the crystal as relaxed in vdW-DF-cx", "program": "VASP 6.6.1", "run_in": "vdW-DF-cx", "as_run": ["VASP strained the relaxed crystal, in vdW-DF-cx."], "in_general": "The cell is strained slightly along each independent direction, its atoms are relaxed, and the elastic constants are read from the stresses, in the ground state's own method and magnetic order. The moduli are Hill's means for a dense polycrystal at 0 K. They say how a perfect crystal gives at first, and nothing of when it yields or breaks. Our DFT code, VASP or ABINIT gives the forces and stresses, and our own scripts fit the constants to them. Outside our DFT code they also relax the atoms, and they correct VASP's stress for its cutoff."}, "notes": ["VASP strained the relaxed crystal, in vdW-DF-cx."], "caution": "Some of these results are doubtful; see the notes after them.", "values": {"bulk_modulus_in_GPa": 119, "shear_modulus_in_GPa": 37, "Young's_modulus_in_GPa": 102}, "structure": {"cell": {"a": 4.651, "c": 3.065}, "sites": [["Ni", "2a", 0, 0, 0], ["F", "4f", 0.3028, 0.3028, 0]], "relaxed_in": "vdW-DF-cx", "starting_structure": "a measured one from the Crystallography Open Database"}, "notes_on_the_results": {"notes": ["Elastic constants in GPa (atoms relaxed under strains of about 1%, x along a and y in the plane of a and b): C₁₁ = 135, C₁₂ = 115, C₁₃ = 93.1, C₃₃ = 209, C₄₄ = 40.4, C₆₆ = 96.0.", "A polycrystal, by Hill's mean: bulk modulus 119 GPa, shear modulus 37.5 GPa, Young's modulus 102 GPa, Poisson's ratio 0.36. The crystal is so anisotropic that the mean is only a rough guide, since Reuss's and Voigt's bounds put the shear modulus between 27.8 and 47.2 GPa."]}, "run_times": {"this_calculation": ["The learned potential PET-OMat, finite-difference Hessian to precondition DFT's relaxation, 5 runs (6 atoms): 12 to 16 s each on 4 vCPUs (AMD EPYC), summing to 67 s.", "VASP, vdW-DF-cx relaxation in a fixed cell for the elastic constants, 5 runs (6 atoms, 300 k-points, spin-polarised): from 62 s (2 steps) to 4.9 min (3 steps) on 16 vCPUs (AMD EPYC), summing to 16 min.", "Together these used 4.3 vCPU-hours."]}}